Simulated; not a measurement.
{"series": "Capture at the levels of Bi_Ga in zinc-blende GaAs", "what_changes": "the charge", "about": "These values are gathered from the members' own records, and the series may have further members that aren't given here. A pair of members is compared in the methods that have both. The methods disagree on it if two put it in opposite orders, each by more than any stated margin, and it's otherwise too close to tell if one is within that margin. Signs are counted likewise. A percentage is null where the mean size is within the margin. Agreement between methods doesn't show that they're right.", "quantities": [{"quantity": "the level above the valence band, in eV", "methods_and_checks": ["DFT, in supercells of 120 to 224 sites, with the screened hybrid HSE06, r²SCAN with 1/ε∞ of exact exchange (DD-r²SCAN), the middle-range hybrid HISS and plain r²SCAN. Each has its own band edges and its own curves, along the line between the two charges' minima. A small v is a vacancy. HSE06's levels passed their lab check, missing 55 measured ones, mostly in Si, Ge and GaN, by 0.13 eV on average (10% of the gap), while HISS's and r²SCAN's failed it. HSE06's differences within a host missed by 0.14 eV, nearly their own mean size, its only three in oxides were about 0.4 eV too shallow, and no gate oxide or silicon nitride was checked."], "members": [{"member": "(+2/+1)", "HSE06": 0.33, "r²SCAN": 0.07}, {"member": "(+1/0)", "HSE06": 0.77, "DD-r²SCAN": 0.76, "HISS": 0.97, "r²SCAN": 0.54}]}, {"quantity": "the mean of the two charges' relaxation energies, in eV", "methods_and_checks": ["DFT, in supercells of 120 to 224 sites, with the screened hybrid HSE06, r²SCAN with 1/ε∞ of exact exchange (DD-r²SCAN), the middle-range hybrid HISS and plain r²SCAN. Each has its own band edges and its own curves, along the line between the two charges' minima. A small v is a vacancy. These missed their lab check: 20 in HSE06, mostly in GaN, were too large by 0.17 eV on average (53% of their mean), as an offset and not a factor, though changes within a host were good to 28%."], "members": [{"member": "(+2/+1)"}, {"member": "(+1/0)"}]}, {"quantity": "the classical barrier to capturing an electron, in eV, where the level is in the gap and the curves give one under 2.5", "methods_and_checks": ["DFT, in supercells of 120 to 224 sites, with the screened hybrid HSE06, r²SCAN with 1/ε∞ of exact exchange (DD-r²SCAN), the middle-range hybrid HISS and plain r²SCAN. Each has its own band edges and its own curves, along the line between the two charges' minima. A small v is a vacancy. These missed their lab check: half of 16 in HSE06 were 0.12 to 2.3 eV where the measured activation energy is under 0.09, so a high one doesn't show that the real capture is slow."], "members": [{"member": "(+2/+1)", "note": "HSE06's, DD-r²SCAN's, HISS's and r²SCAN's rest on an extended curve."}, {"member": "(+1/0)"}]}, {"quantity": "the classical barrier to capturing a hole, in eV, where the level is in the gap and the curves give one under 2.5", "methods_and_checks": ["DFT, in supercells of 120 to 224 sites, with the screened hybrid HSE06, r²SCAN with 1/ε∞ of exact exchange (DD-r²SCAN), the middle-range hybrid HISS and plain r²SCAN. Each has its own band edges and its own curves, along the line between the two charges' minima. A small v is a vacancy. These missed their lab check: half of 16 in HSE06 were 0.12 to 2.3 eV where the measured activation energy is under 0.09, so a high one doesn't show that the real capture is slow."], "members": [{"member": "(+2/+1)", "DD-r²SCAN": 0.04, "r²SCAN": 0.0}, {"member": "(+1/0)"}]}]}